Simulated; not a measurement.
{"formula": "ZnBr2·2H2O", "space_group": "Immm", "property": "relaxed structure and formation energy", "method": {"name": "r²SCAN+rVV10", "program": "dft", "known_error": "On molecular and organic crystals with hydrogen in our tests, none with a Hubbard U, it put 14 formation energies 0.1 eV per atom below their measured enthalpies, and made volumes 5% too small, on average. Its competing phases and elements may have used any of our builds. Put on one zero, their energies agreed within 0.13 meV per atom in nine of ten, but about one magnetic run in fifty ended in another state."}, "notes": ["The hull is built from a list of measured and predicted phases of these elements, in the same method. Most of those were relaxed by a learned potential and then loosely by DFT, which in a few left the potential's cell as it was.", "The formation energy leaves out zero-point energy, which matters with so much hydrogen.", "The cohesive energy is relative to free atoms, and not to free molecules.", "A label such as Zn1 counts that element's sites, in the structure's order.", "The formation energy is relative to hcp Zn, O₂ molecules, H₂ molecules and solid Br₂.", "Our list of phases has no other structure of this formula, so none was compared.", "In a crystal of molecules, the gap in r²SCAN+rVV10 was typically 35 to 45% narrower than by G₀W₀ in our tests."], "structure": {"cell": {"a": 7.594, "b": 10.61, "c": 10.109}, "sites": [["Zn", "2a", 0, 0, 0], ["Zn", "4h", 0, 0.1506, 0.5], ["O", "4g", 0, 0.1961, 0], ["O", "8m", 0.1868, 0, 0.149], ["H", "8l", 0, 0.2484, 0.0788], ["H", "16o", 0.264, 0.0727, 0.1578], ["Br", "4f", 0.2544, 0.5, 0], ["Br", "8l", 0, 0.2853, 0.3108]], "relaxed_in": "r²SCAN+rVV10", "before_relaxation": {"source": "a measured one from the Crystallography Open Database", "space_group": "Immm", "cell": {"a": 7.961, "b": 10.367, "c": 10.435}, "sites": [["Zn", "2a", 0, 0, 0], ["Zn", "4h", 0, 0.1602, 0.5], ["O", "4g", 0, 0.2013, 0], ["O", "8m", 0.1768, 0, 0.1425], ["H", "8l", 0, 0.237, 0.066], ["H", "16o", 0.219, 0.069, 0.163], ["Br", "4f", 0.2682, 0.5, 0], ["Br", "8l", 0, 0.2875, 0.3123]]}}, "values": {"formation_energy_eV_per_atom": -1.048, "energy_above_hull_meV_per_atom": 1, "cohesive_energy_eV_per_atom": 3.24, "band_gap_eV": 4.26, "gap_is_direct": true, "least_direct_gap_eV": 4.26, "density_g_per_cm3": 3.2, "volume_Å3_per_atom": 15.08, "magnetic_order": "none", "dimensions_of_bonding": 0, "is_polar": false, "nearest_neighbours_Å": {"O–H": 0.97, "Zn–O": 2.07, "H–Br": 2.36, "Zn–Br": 2.39}, "neighbours": {"Zn1": "6 O (4 at 2.07 and 2 at 2.08 Å) [ZnO₆ octahedron, angles 87 to 93°]", "Zn2": "4 Br (2 at 2.39 and 2 at 2.46 Å) [ZnBr₄ tetrahedron, angles 99 to 113°]", "O1 and O2": "2 H at 0.97 Å (105 to 110° apart) and 1 Zn at 2.07 to 2.08 Å", "H1 and H2": "1 O at 0.97 Å, facing 1 Br at 2.36 to 2.38 Å (O–H···Br 155 to 167°)", "Br1": "2 Zn at 2.46 Å (81° apart)", "Br2": "3 H (2 at 2.36 and 1 at 2.38 Å) (bonded to other atoms) and 1 Zn at 2.39 Å"}, "shortest_distances_of_other_pairs_Å": {"Zn–Zn": 3.2}, "lowest_mixture_of_other_formulas": [{"formula": "H2O", "space_group": "R-3", "share_of_atoms": 0.667, "formation_energy_eV_per_atom": -1.067, "structure_is_from": "the Materials Project"}, {"formula": "ZnBr2", "space_group": "I4_1/acd", "share_of_atoms": 0.333, "formation_energy_eV_per_atom": -1.011, "structure_is_from": "the Materials Project"}], "energy_above_that_mixture_meV_per_atom": 1}, "measured": ["Measured at an unlisted temperature: a = 7.961 Å, b = 10.367 Å and c = 10.435 Å (Acta Crystallographica C 44, 1696, 1988; COD 2020179). The relaxed volume is 5.4% smaller. In the measured cell, the relaxed fractional coordinates put every atom but H within 0.11 Å of its measured place, and every H within 0.37 Å. A measured place of H is often rough, above all where it was found with X-rays, which hardly see H and put it too near the atom that it is bonded to.", "Measured: formation enthalpy -923.9 kJ/mol for ZnBr2(H2O)2 (298 K).", "Measured: formation enthalpy -923.9 kJ/mol for ZnBr2(H2O)2, or -1.064 eV/atom (298 K).", "Measured: volume 15.95 Å³/atom (diffraction)."], "notes_on_the_results": {"notes": ["DFT reaches this structure both by itself and after a learned potential has taken the relaxation's first steps. No distortion of lower symmetry was looked for, except any that an order of spins or orbitals brings, so the crystal may be unstable against one.", "Its volume ends 5% smaller than in the measured structure from which it began. The calculation leaves out thermal and zero-point expansion.", "Through its 6 O, Zn1 shares no corner. Through its 4 Br, Zn2 shares an edge with 1 Zn.", "The strongest bonds, judged by their lengths, form separate ZnO₆H₁₂ and Zn₂Br₆ groups, and the shortest contact between those is H–Br at 2.36 Å. Between atoms other than H it is O–Br at 3.28 Å.", "No moments survive from a start with parallel spins.", "The band gap is direct, at Γ."]}, "run_times": {"relaxation_and_ground_state": ["r²SCAN+rVV10 single point, 2 runs (27 atoms, 3×3×3 k-mesh, spin-polarised): 8 s each on 16 vCPUs (AMD EPYC).", "r²SCAN+rVV10 relaxation, 4 runs (27 atoms): from 9 s (96 k-points, 2 steps) to 20 s (16 k-points, 7 steps) on 16 vCPUs (AMD EPYC), summing to 57 s.", "r²SCAN+rVV10 single point with band energies (27 atoms, 3×3×3 k-mesh, bands at 45 k-points): 9 s on 16 vCPUs (AMD EPYC).", "r²SCAN+rVV10 single point with band energies (27 atoms, 3×3×3 k-mesh, bands at 5 k-points): 9 s on 4 vCPUs (AMD EPYC).", "Together these used 22 vCPU-minutes."]}}